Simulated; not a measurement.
{"formula": "C15H12N2O4", "space_group": "P-1", "property": "Bader charges", "method": {"name": "r²SCAN+rVV10, with Bader's analysis of the density", "program": "our DFT code", "known_error": "In our tests on over 100 crystals, our DFT code's and VASP's mean charges of an element differed by 0.01 e in the median, and by about 0.3 e at most, in perchlorates, where our DFT code's match a calculation with all the electrons."}, "notes": ["Sites are numbered by element in the order of the structure's list, and are given only where an element's atoms differ by 0.05 e or more.", "A Bader charge is not an oxidation state: in a salt it's usually smaller, and in an alloy it also counts how the atoms share the space.", "Our own script averages the atoms' charges, and gives any maximum of the density on a bond between two like atoms of a non-metal or metalloid to those atoms."], "caution": "The crystal's structure or ground state is in some doubt; see the notes after the results.", "structure": {"cell": {"a": 6.064, "b": 9.626, "c": 11.602, "alpha": 77.34, "beta": 73.21, "gamma": 79.47}, "sites": [["C", "2i", -0.0111, 0.1957, 0.4205], ["C", "2i", 0.0231, 0.9605, 0.8413], ["C", "2i", 0.0777, 0.0606, 0.2598], ["C", "2i", 0.1113, 0.6502, 0.4299], ["C", "2i", 0.0923, 0.2931, 0.6055], ["C", "2i", 0.1648, 0.699, 0.5212], ["C", "2i", 0.1639, 0.3967, 0.1108], ["C", "2i", 0.1943, 0.1387, 0.454], ["C", "2i", 0.2015, 0.5342, 0.1122], ["C", "2i", 0.2434, 0.1878, 0.5471], ["C", "2i", 0.2744, 0.1273, 0.15], ["C", "2i", 0.3108, 0.277, 0.1489], ["C", "2i", 0.3895, 0.5497, 0.1517], ["C", "2i", 0.4658, 0.5678, 0.8058], ["C", "2i", 0.4934, 0.2964, 0.1925], ["H", "2i", 0.0203, 0.3813, 0.079], ["H", "2i", 0.0898, 0.6287, 0.0833], ["H", "2i", 0.1366, 0.9613, 0.3153], ["H", "2i", 0.1334, 0.3298, 0.6778], ["H", "2i", 0.2281, 0.5651, 0.388], ["H", "2i", 0.1881, 0.1006, 0.9784], ["H", "2i", 0.3232, 0.6563, 0.5493], ["H", "2i", 0.3159, 0.0581, 0.4083], ["H", "2i", 0.3237, 0.5515, 0.7734], ["H", "2i", 0.4014, 0.1427, 0.5748], ["H", "2i", 0.3966, 0.7964, 0.7746], ["H", "2i", 0.4387, 0.0563, 0.1405], ["O", "2i", 0.0775, 0.8437, 0.6698], ["O", "2i", 0.1861, 0.0177, 0.8411], ["O", "2i", 0.3157, 0.7964, 0.1058], ["O", "2i", 0.3899, 0.2955, 0.8202], ["N", "2i", 0.1381, 0.1088, 0.0691], ["N", "2i", 0.441, 0.6932, 0.146]], "relaxed_in": "r²SCAN+rVV10", "starting_structure": "a measured one from the Crystallography Open Database"}, "values": {"mean_charges_e": {"C": 0.2, "H": 0.11, "O": -0.85, "N": -0.45}, "charges_of_unlike_sites_e": {"C1": 0.46, "C2": 1.59, "C3": 0.5, "C4": -0.03, "C5": -0.03, "C6": -0.02, "C7": -0.02, "C8": -0.03, "C9": 0.0, "C10": -0.03, "C11": 0.34, "C12": -0.01, "C13": 0.22, "C14": 0.0, "C15": -0.01, "H1": 0.07, "H2": 0.11, "H3": 0.09, "H4": 0.07, "H5": 0.05, "H6": 0.51, "H7": 0.06, "H8": 0.05, "H9": 0.1, "H10": 0.05, "H11": 0.1, "H12": 0.11, "O1": -1.17, "O2": -1.25, "O3": -0.49, "O4": -0.49, "N1": -1.25, "N2": 0.35}, "mean_basin_volumes_Å3": {"C": 9.9, "H": 6.1, "O": 16.4, "N": 10.5}}, "ground_state": {"method": "r²SCAN+rVV10", "program": "our DFT code", "energy_above_hull_meV_per_atom": 345, "magnetic_order": "none"}, "notes_on_the_results": {"notes": ["The remaining notes are on the crystal's structure and ground state.", "Its volume ends 8% smaller than in the measured structure from which it began. The calculation leaves out thermal and zero-point expansion.", "In our tests on crystals of molecules, so narrow a gap in r²SCAN+rVV10 was typically 25 to 40% narrower than HSE06's, which may itself be too narrow."]}, "run_times": {"this_property": ["Our DFT code, r²SCAN+rVV10 single point with Bader charges (66 atoms, 72 k-points): 45 s on 16 vCPUs (AMD EPYC)."]}}